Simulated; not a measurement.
{"material": "MnZn on AlGaN₂(0001)", "family": "contacts to nitride semiconductors", "design": {"semiconductor": "AlGaN2", "face": "(0001)", "contact": "MnZn"}, "method": "Our DFT code. The contact is strained by up to 7% to fit the semiconductor's face, in up to eight orientations. For each, the learned potential PET-MAD searches where the two crystals end and how their outer atoms lie. Cells are ranked by its interface energy plus its energy for straining 1 nm of the contact. The lowest four, of those within 0.4 J/m² of the lowest, are relaxed in r²SCAN with PAW at 480 eV. Each alternates semiconductor and contact, with no vacuum and two interfaces, which are searched separately. Unless the face is polar, its barrier is the mean of the two. The electrostatic potential in the semiconductor's middle places the bulk's HSE06 band edges against r²SCAN's Fermi level, and the result is the mean over the cells. A cell's k-mesh is shifted to leave out the zone's centre and its other high-symmetry points, so that r²SCAN's narrow gap holds the Fermi level back less. VASP supplied the edges' small steps from the k-mesh to the true extrema, and the valence edge's rise by spin–orbit coupling.", "check_against_measurements": {"summary": "This method failed its comparison with measurements on such contacts. Against published electron barriers of 13 contacts on GaN and AlN, it was 1.16 eV off (root mean square), though studies of n-type and p-type layers differ by more than that among themselves. Within one study, the difference between two contacts was 1.00 eV off, which is worse than the 0.42 eV of predicting none. AlGaN₂, BN, most compounds and interface energies are unchecked. That comparison came before the search was made to favour stoichiometric faces, and a rerun of most of its cases was still worse than predicting none. The calculated gaps of GaN and AlN are 3.15 and 5.61 eV, against a measured 3.43 (Liu et al., MRS Proceedings) and 6.02 (Physical Review B 82, 075208, 2010). So these values are this method's, and aren't known to be a real contact's.", "properties": {}}, "no_result": "1 of its 1 cells gave no result, as their electrons didn't reach self-consistency, their distances or energies were impossible, or their runs were lost.", "run_times": ["structure search with the learned potential PET-MAD, 2 runs (186 to 189 atoms): 652 to 1,086 s each on 16 vCPUs (AMD EPYC, Intel Xeon)."]}